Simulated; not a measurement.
{"formula": "CsNpBr6", "space_group": "C2/c", "property": "effective masses", "method": {"name": "r²SCAN+rVV10 without spin–orbit coupling or phonons, as the bare bands' conductivity masses, averaged over each edge's carriers at 300 K", "program": "The DFT code and BoltzTraP2 26.3.1"}, "notes": ["A carrier's mass is the harmonic mean over directions.", "The distance to the next band is the least at one k-point, among the states within 0.1 eV of the edge.", "A density-of-states mass is that of one band with both spins which would hold as many carriers.", "The moments are held in their order, which a real crystal may have lost at 300 K. Another order, even of nearly the same energy, can halve or double a heavy mass.", "In reality an actinide's 5f bands are much changed by spin–orbit coupling and by correlation, which are left out, so the figures for any edge that is made of them are only a rough guide.", "Coordinates of k are in the reciprocal axes of the conventional cell.", "The remaining notes are on the crystal's structure and ground state.", "A partly filled 5f shell has several states in r²SCAN, and a calculation can end in one that is up to 0.1 eV per atom above the lowest, with another gap and another ranking of the magnetic orders. An order of the 5f electrons can distort a crystal far more here than it really does: in our tests it strained a cubic one by 3.5%.", "The ground state's moments on neptunium are the spins alone, without the orbital moments that spin–orbit coupling brings. The real moments on neptunium, and their order, may be quite different, or they may vanish.", "r²SCAN puts the filled 5f levels of neptunium too high and the empty ones too low, so the real gap may be much wider than r²SCAN's, as it was by 1.5 to 2 eV in our tests of three dioxides.", "r²SCAN+rVV10 can choose the wrong magnetic order, or give one to a crystal that really has none."], "caution": "Some of these results are doubtful; see the notes after them.", "values": {"electron_mass_mₑ": 3.9, "electron_masses_by_direction_mₑ": {"at 13° from [101]": 3.0, "along b": 3.1, "at 23° from [10−1]": 9.1}, "electron_density_of_states_mass_mₑ": 2.3, "effective_density_of_conduction_states_at_300_K_per_cm3": 8.8e+19, "conduction_bottom_at": "zone-boundary point k = (0, 1, 0)", "distance_to_the_next_conduction_band_of_its_spin_eV": 0.01, "distance_to_the_conduction_bottom_of_the_other_spin_eV": 0.97, "hole_mass_mₑ": 9.8, "hole_masses_by_direction_mₑ": {"along b": 6.7, "at 3° from the normal to the ab plane": 11, "at 3° from a": 16}, "hole_density_of_states_mass_mₑ": 4.7, "effective_density_of_valence_states_at_300_K_per_cm3": 2.5e+20, "valence_top_at": "Γ", "distance_to_the_next_valence_band_of_its_spin_eV": 0.0, "distance_to_the_valence_top_of_the_other_spin_eV": 0.47}, "structure": {"cell": {"a": 6.819, "b": 12.912, "c": 13.29, "beta": 103.63}, "sites": [["Cs", "4e", 0, 0.3094, 0.25], ["Np", "4a", 0, 0, 0], ["Br", "8f", 0.0946, 0.1618, 0.8943], ["Br", "8f", 0.1918, 0.388, 0.5341], ["Br", "8f", 0.2397, 0.0693, 0.1774]], "relaxed_in": "r²SCAN+rVV10", "starting_structure": "a calculated one from the Alexandria database"}, "ground_state": {"method": "r²SCAN+rVV10", "program": "dft", "energy_above_hull_meV_per_atom": 26, "magnetic_order": "ferromagnetic", "kind_of_order_is_decided_in_this_method": false}, "notes_on_the_results": {"notes": ["HSE06 puts the valence top at zone-boundary point k = (0, 1, 0), so the holes' masses may differ from these.", "The gap of these bands, 0.72 eV, is well under HSE06's, 1.77, so their edges may be other states than the real ones, or have other shapes.", "The remaining notes are on the crystal's structure and ground state.", "The crystal's relaxation moved far from the starting structure.", "The crystal's relaxation began in space group P-31c with 16 atoms in the primitive cell, and didn't keep that symmetry.", "The magnetic order is undecided, since the lowest states are too close to rank with confidence."], "on_the_method": {"known_error": "We have no test on magnets or on bands as narrow as its electrons' and holes', whose masses depend strongly on the functional, and whose real carriers often hop as small polarons."}}, "run_times": {"this_property": ["r²SCAN+rVV10 single point with band energies, 5 runs (16 atoms, 75 k-points, spin-polarised): from 86 s (bands at 34 k-points) to 3.7 min (bands at 320 k-points) on 16 vCPUs, summing to 13 min.", "BoltzTraP2, band interpolation and Boltzmann transport (16 atoms, 14 bands, 307 irreducible k-points): 5 s on 4 vCPUs (Intel Xeon).", "Together these used 3.5 vCPU-hours."]}}